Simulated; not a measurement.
{"formula": "SrCa2Mg2", "space_group": "P4/mbm", "property": "Bader charges", "method": {"name": "r²SCAN, with Bader's analysis of the density", "program": "our DFT code", "known_error": "In our tests on over 100 crystals, our DFT code's and VASP's mean charges of an element differed by 0.01 e in the median, and by about 0.3 e at most, in perchlorates, where our DFT code's match a calculation with all the electrons."}, "notes": ["A Bader charge is not an oxidation state: in a salt it's usually smaller, and in an alloy it also counts how the atoms share the space.", "Our own script averages the atoms' charges, and gives any maximum of the density on a bond between two like atoms of a non-metal or metalloid to those atoms.", "Electrons between the atoms, as in an electride, count as an atom's unless the density has a maximum there."], "values": {"mean_charges_e": {"Sr": 1.02, "Ca": 1.16, "Mg": -1.67}, "mean_basin_volumes_Å3": {"Sr": 30.0, "Ca": 20.9, "Mg": 57.0}}, "structure": {"cell": {"a": 9.479, "c": 4.139}, "sites": [["Sr", "2a", 0, 0, 0], ["Ca", "4h", 0.1669, 0.6669, 0.5], ["Mg", "4g", 0.3773, 0.8773, 0]], "relaxed_in": "r²SCAN", "starting_structure": "a calculated one from the Alexandria database"}, "ground_state": {"method": "r²SCAN", "program": "our DFT code", "energy_above_hull_meV_per_atom": 66, "magnetic_order": "none"}, "notes_on_the_results": {"notes": ["The remaining notes are on the crystal's structure and ground state.", "Another structure of this formula, one from Alexandria in space group P2_1/m, lies 12 meV per atom below the crystal."]}, "run_times": {"this_property": ["Our DFT code, r²SCAN single point with Bader charges (10 atoms, 252 k-points): 31 s on 4 vCPUs (Intel Xeon)."]}}